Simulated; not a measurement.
{"formula": "AuSbO3", "space_group": "C2/m", "property": "Seebeck coefficient against doping and temperature", "of": {"carriers": "electrons"}, "method": {"name": "Boltzmann equation at a constant relaxation time, on HSE06's bands with spin–orbit coupling, as our own script fitted them to its levels and r²SCAN's", "program": "The DFT code and BoltzTraP2 26.3.1", "known_error": "In our tests on five undoped semimetals at 300 K, it had the wrong sign in two, and missed the measured coefficients by 8 to 79 μV/K, while it gave another, Fe₂VAl, a false gap of about 1 eV. In later tests with the DFT code on ScAs and WSi₂, whose bands overlap by over 1 eV, it had the right signs, and missed their small coefficients by up to 7 μV/K. In our tests on 16 doped crystals with gaps under 1 eV in r²SCAN, it missed 66 measured coefficients by 20 μV/K in the median, and nine in ten by under 70."}, "notes": ["BoltzTraP2 interpolated the bands from 183 k-points that symmetry leaves distinct, and misses further points near the edges by about 1 meV.", "The undoped values hang on the gap, and the coefficient above all on the assumption that electrons and holes have the same relaxation time. At 300 K they hold only for a perfect crystal, since a real one's defects can outnumber so few carriers.", "Each mass is that of one parabolic band with as many electrons and the same conductivity or Seebeck coefficient. Those are of the electrons alone, and count the undoped crystal's own among them.", "The values without an axis are for grains of all orientations side by side. In so low a symmetry the axes are the conductivity's principal ones, which are found anew at each doping and temperature.", "While one sign of carrier conducts, the coefficient depends on how the relaxation time changes with energy, and not on its length. The second set of values has scattering in proportion to the density of states, which in doped crystals missed measurements by more, nearly always falling short, and sometimes had the wrong sign.", "The highest power factor is sought among the dopings of 10¹⁷ to 10²¹ per cm³ that give the coefficient the carriers' own sign, and leave the Fermi level within 0.5 eV of the gap.", "Doping only moves the Fermi level in the static crystal's bands, which is crude at 10²¹ per cm³. Phonon drag and polarons are left out, and whether the crystal can be so doped or so heated isn't calculated."], "caution": "Some of these results are doubtful; see the notes after them.", "structure": {"cell": {"a": 5.394, "b": 9.218, "c": 6.471, "beta": 105.76}, "sites": [["Au", "4g", 0, 0.1813, 0], ["Sb", "4h", 0, 0.34, 0.5], ["O", "4i", 0.4458, 0, 0.6832], ["O", "8j", 0.1294, 0.1893, 0.329]], "relaxed_in": "r²SCAN", "starting_structure": "a calculated one from the Open Quantum Materials Database"}, "values": {"net_doping_per_cm3": [1e+18, 1e+19, 1e+20, 1e+21], "seebeck_coefficient_microvolt_per_K": {"300 K": [-387, -197, -62, null], "600 K": [-367, -282, -115, null], "900 K": [-158, -274, -155, null]}, "seebeck_coefficient_with_scattering_by_density_of_states_microvolt_per_K": {"300 K": [-337, -154, -39, null], "600 K": [-383, -234, -78, null], "900 K": [-272, -260, -111, null]}, "seebeck_coefficient_by_axis_microvolt_per_K": {"best conducting": {"300 K": [-387, -197, -62, null], "600 K": [-392, -282, -114, null], "900 K": [-160, -291, -155, null]}, "second": {"300 K": [-387, -198, -63, null], "600 K": [-337, -282, -115, null], "900 K": [-161, -252, -156, null]}, "third": {"300 K": [-386, -196, -62, null], "600 K": [-363, -281, -114, null], "900 K": [-153, -272, -155, null]}}, "conductivity_over_relaxation_time_1e18_per_ohm_m_s": {"300 K": [0.064, 0.64, 5.9, null], "600 K": [0.082, 0.61, 5.8, null], "900 K": [0.38, 0.72, 5.7, null]}, "conductivity_over_relaxation_time_by_axis_1e18_per_ohm_m_s": {"best conducting": {"300 K": [0.082, 0.81, 7.6, null], "600 K": [0.1, 0.78, 7.4, null], "900 K": [0.46, 0.9, 7.3, null]}, "second": {"300 K": [0.055, 0.55, 5.2, null], "600 K": [0.074, 0.54, 5.2, null], "900 K": [0.36, 0.65, 5.1, null]}, "third": {"300 K": [0.055, 0.55, 5.0, null], "600 K": [0.071, 0.52, 4.9, null], "900 K": [0.33, 0.61, 4.8, null]}}, "undoped_seebeck_coefficient_microvolt_per_K": {"300 K": -294, "600 K": -164, "900 K": -124}, "undoped_seebeck_coefficient_with_scattering_by_density_of_states_microvolt_per_K": {"300 K": -628, "600 K": -355, "900 K": -265}, "undoped_seebeck_coefficient_by_axis_microvolt_per_K": {"best conducting": {"300 K": -271, "600 K": -144, "900 K": -103}, "second": {"300 K": -346, "600 K": -200, "900 K": -156}, "third": {"300 K": -271, "600 K": -154, "900 K": -118}}, "undoped_conductivity_over_relaxation_time_1e18_per_ohm_m_s": {"300 K": 0.00024, "600 K": 0.048, "900 K": 0.36}, "undoped_conductivity_over_relaxation_time_by_axis_1e18_per_ohm_m_s": {"best conducting": {"300 K": 0.00029, "600 K": 0.059, "900 K": 0.44}, "second": {"300 K": 0.00022, "600 K": 0.045, "900 K": 0.34}, "third": {"300 K": 0.00021, "600 K": 0.042, "900 K": 0.31}}, "undoped_carriers_of_each_sign_per_cm3": {"300 K": 2500000000000000.0, "600 K": 5.4e+17, "900 K": 4.2e+18}, "fermi_level_above_the_conduction_band_bottom_eV": {"300 K": [-0.05, 0.02, 0.17, null], "600 K": [-0.15, -0.03, 0.15, null], "900 K": [-0.16, -0.09, 0.13, null]}, "conductivity_mass_in_electron_masses": {"300 K": [0.44, 0.44, 0.47, null], "600 K": [0.46, 0.46, 0.48, null], "900 K": [0.47, 0.48, 0.49, null]}, "seebeck_mass_in_electron_masses": {"300 K": [0.43, 0.44, 0.46, null], "600 K": [0.44, 0.45, 0.46, null], "900 K": [0.45, 0.45, 0.46, null]}, "highest_power_factor_over_relaxation_time_1e10_W_per_m_K2_s": {"300 K": 2.7, "600 K": 7.8, "900 K": 14}, "doping_at_that_power_factor_per_cm3": {"300 K": 3e+19, "600 K": 8e+19, "900 K": 1e+20}, "seebeck_coefficient_at_that_power_factor_microvolt_per_K": {"300 K": -132, "600 K": -131, "900 K": -132}, "gap_of_these_bands_eV": 0.44}, "ground_state": {"method": "r²SCAN", "program": "dft", "energy_above_hull_meV_per_atom": 40, "magnetic_order": "none"}, "notes_on_the_results": {"notes": ["The bands are r²SCAN's, corrected by a fit to HSE06's own levels at 42 k-points. Near the edges the fit misses a point that is left out of it by about 7 meV, on average.", "The bands have a gap of 0.44 eV, against an overlap of 0.03 eV in r²SCAN with spin–orbit coupling. HSE06 was made self-consistent on a thin k-mesh, which can widen a narrow gap by about 0.05 eV.", "Within 0.3 eV of their bottom, the conduction bands have minima at Γ (one valley).", "If the real crystal has a gap, even HSE06 may leave it too narrow or closed, since the structure was relaxed without one, which can move the bonds that set it.", "The undoped crystal's own electrons and holes change the coefficient by 10 μV/K or more up to 10¹⁸ per cm³ at 600 K and up to 10¹⁹ at 900 K, and the second set's often at heavier doping and lower temperature too. Those values hang on the gap, and on giving electrons and holes the same relaxation time.", "A null Seebeck coefficient at one doping is where the Fermi level would lie over 0.5 eV beyond the gap, which wasn't calculated.", "The remaining notes are on the crystal's structure and ground state.", "The ground state's bands, in r²SCAN, touch or overlap only slightly, and that functional can close a real gap."]}, "run_times": {"this_property": ["r²SCAN+SOC single point with band energies, 6 runs (10 atoms, 360 k-points): from 17 s (bands at 7 k-points) to 67 s (bands at 137 k-points) on 16 vCPUs, summing to 3.6 min.", "Gaussian-process model of a hybrid's correction to the bands, 3 runs: 1 s each on 4 vCPUs (Intel Xeon), summing to 3 s.", "HSE06+SOC single point with band energies, 2 runs (10 atoms, 3×3×3 k-mesh, light settings): 65 s (bands at 14 k-points) and 3.0 min (bands at 18 k-points) on 16 vCPUs (Intel Xeon).", "BoltzTraP2, band interpolation and Boltzmann transport (10 atoms, 2 bands, 183 irreducible k-points): 11 s on 4 vCPUs (Intel Xeon).", "BoltzTraP2, band interpolation and search for valleys (10 atoms, 2 bands, 183 irreducible k-points): 10 s on 4 vCPUs (Intel Xeon).", "Together these used 2.1 vCPU-hours."]}}